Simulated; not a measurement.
{"formula": "Sr2Ga3Si", "space_group": "P-6m2", "property": "Bader charges", "method": {"name": "r²SCAN, with Bader's analysis of the density", "program": "our DFT code", "known_error": "In our tests on over 100 crystals, our DFT code's and VASP's mean charges of an element differed by 0.01 e in the median, and by about 0.3 e at most, in perchlorates, where our DFT code's match a calculation with all the electrons."}, "notes": ["Sites are numbered by element in the order of the structure's list, and are given only where an element's atoms differ by 0.05 e or more.", "A Bader charge is not an oxidation state: in a salt it's usually smaller, and in an alloy it also counts how the atoms share the space.", "Our own script averages the atoms' charges, and gives any maximum of the density on a bond between two like atoms of a non-metal or metalloid to those atoms.", "Electrons between the atoms, as in an electride, count as an atom's unless the density has a maximum there."], "structure": {"cell": {"a": 4.247, "c": 9.52}, "sites": [["Sr", "2g", 0, 0, 0.2458], ["Ga", "1c", "1/3", "2/3", 0], ["Ga", "1d", "1/3", "2/3", 0.5], ["Ga", "1e", "2/3", "1/3", 0], ["Si", "1f", "2/3", "1/3", 0.5]], "relaxed_in": "r²SCAN", "starting_structure": "a calculated one, made by putting other elements into a structure from the Materials Project or the Crystallography Open Database and relaxing it with the learned potential PET-OMat"}, "values": {"mean_charges_e": {"Sr": 1.37, "Ga": -0.62, "Si": -0.88}, "charges_of_unlike_sites_e": {"Ga1": -0.71, "Ga2": -0.43, "Ga3": -0.71}, "mean_basin_volumes_Å3": {"Sr": 20.5, "Ga": 26.2, "Si": 29.1}}, "ground_state": {"method": "r²SCAN", "program": "our DFT code", "energy_above_hull_meV_per_atom": 33, "magnetic_order": "none"}, "notes_on_the_results": {"notes": ["The remaining notes are on the crystal's structure and ground state.", "The crystal lies 33 meV per atom above another structure of this formula, one from OQMD in space group Fmmm."]}, "run_times": {"this_property": ["Our DFT code, r²SCAN single point with Bader charges (6 atoms, 864 k-points): 19 s on 4 vCPUs (AMD EPYC)."]}}